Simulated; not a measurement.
{"material": "amorphous Y₀.₉Si₀.₁O₁.₅₅ on 4H-SiC", "family": "amorphous insulators on GaN and silicon carbide", "design": {"channel": "4H-SiC", "host": "Y", "guest": "Si", "share": 0.1, "nitrogen": 0}, "what": "one cell of amorphous Y₀.₉Si₀.₁O₁.₅₅", "formula": "Y36O62Si4", "method": "Quenched from the melt with the learned potential PET-MAD, which also gave the vibrations, and relaxed with its cell in r²SCAN (our DFT code). The gap with vibrations is from one snapshot, so its difference from the gap at rest is noisy. A gap is at Γ. It passes over one filled level for every 20 anions, and up to as many empty ones that are spread over fewer than ten atoms. The optical permittivity is from r²SCAN in VASP.", "check_against_measurements": {"summary": "Barriers for holes were compared with 18 photoemission values from three groups, mostly of simple oxides on GaN. A change of insulator within one group's values was 0.63 eV off, against 1.03 eV for predicting no change, but among the metal oxides alone it was hardly better than predicting no change. Barriers for electrons failed the same check (1.6 eV off, no better than no change), and oxynitrides, the interface's own dipole and the other properties are unchecked.", "properties": {"barrier for holes": {"bar": "missed, with an error in a change of 0.63 eV, where 0.5 was allowed and predicting no change gives 1.03", "least_change_taken_as_resolved": "0.65 eV"}}, "failed": {"barrier for electrons": "an error in a change of 1.63 eV, against a bar of 0.50 and 1.60 for predicting no change"}}, "known_limit": "Against 12 measured cases on GaN and SiC, ten of this method's conduction edges were within about 0.8 eV, as often high as low. MgO's was about 3 eV too low, and that of an oxide of Al and Ti 1.5 eV too high. So a change in the barrier for electrons between insulators was no better than predicting none.", "caveats": ["By our own rule, a cell is partly crystallised if its cations' strongest Bragg peak is over half a perfect crystal's. Glassy ones have 0.15 to 0.4 of it, and some lie between.", "The hybrid's gaps of these glasses can miss those of real films by about 2 eV either way. Silica's is 9.9 eV against a measured 8.9 (Afanas'ev and Stesmans, 2000), and MgO's barriers on GaN are 2.3 eV for holes and 0.1 for electrons, against a measured 1.2 and 2.8 (Supardan and colleagues, 2019)."], "quench_ps": 13.8, "partly_crystallised": false, "density_g_cm3": 4.762, "optical_permittivity_zz": 3.613, "gap_ev": {"r2scan": 4.199, "hse06": 5.219, "dielectric_dependent_pbe0": 6.201, "dielectric_dependent_pbe0_with_vibrations": 6.065}, "cations": {"Si": {"anions_around": 4.0, "median_bond_angstrom": 1.634}, "Y": {"anions_around": 6.417, "median_bond_angstrom": 2.29}}, "largest_force_left_ev_angstrom": 0.043, "structure_from_learned_potential": {"lattice_angstrom": [[11.474, 0.0, 0.0], [0.0, 11.474, 0.0], [0.0, 0.0, 11.474]], "sites_fractional": [["O", 0.5537, 0.7914, 0.6057], ["O", 0.7589, 0.318, 0.5512], ["Y", 0.225, 0.1013, 0.4604], ["O", 0.1725, 0.8987, 0.1527], ["Y", 0.3964, 0.4158, 0.758], ["Y", 0.202, 0.8246, 0.9517], ["O", 0.5481, 0.3081, 0.3798], ["Y", 0.0907, 0.2298, 0.1972], ["O", 0.726, 0.8998, 0.0796], ["O", 0.749, 0.3971, 0.8183], ["Y", 0.6071, 0.5411, 0.1977], ["O", 0.9476, 0.1916, 0.0895], ["Y", 0.1115, 0.6336, 0.7299], ["O", 0.4956, 0.5692, 0.8218], ["O", 0.3381, 0.7134, 0.423], ["Y", 0.3698, 0.3282, 0.263], ["Y", 0.8458, 0.7968, 0.8739], ["Y", 0.8636, 0.48, 0.6932], ["O", 0.4712, 0.9733, 0.7806], ["Y", 0.8192, 0.06, 0.1028], ["O", 0.7858, 0.5719, 0.5424], ["Y", 0.6448, 0.0065, 0.8889], ["Y", 0.122, 0.3191, 0.7486], ["Si", 0.478, 0.2813, 0.5023], ["O", 0.3482, 0.4696, 0.3957], ["O", 0.5335, 0.5968, 0.3896], ["O", 0.3461, 0.2285, 0.0268], ["O", 0.2278, 0.4795, 0.6733], ["O", 0.4752, 0.4097, 0.1363], ["O", 0.131, 0.5604, 0.3752], ["Y", 0.6792, 0.5609, 0.9124], ["O", 0.0359, 0.7398, 0.881], ["O", 0.1185, 0.9763, 0.5657], ["Y", 0.5551, 0.8169, 0.0751], ["O", 0.099, 0.8415, 0.356], ["O", 0.9399, 0.2408, 0.7405], ["O", 0.7617, 0.4886, 0.3098], ["O", 0.9827, 0.3135, 0.3243], ["O", 0.187, 0.6524, 0.0575], ["O", 0.5152, 0.2747, 0.8411], ["Y", 0.5179, 0.823, 0.3656], ["Y", 0.8317, 0.3503, 0.2008], ["Y", 0.4654, 0.7605, 0.787], ["Si", 0.3937, 0.5975, 0.3639], ["O", 0.9821, 0.6578, 0.214], ["O", 0.9466, 0.4191, 0.0686], ["O", 0.6346, 0.8111, 0.8764], ["Y", 0.945, 0.2648, 0.5035], ["O", 0.5086, 0.0668, 0.0155], ["Y", 0.8233, 0.7706, 0.2028], ["Y", 0.3709, 0.5809, 0.0309], ["O", 0.7317, 0.1798, 0.9651], ["O", 0.1253, 0.2465, 0.5489], ["O", 0.3719, 0.6195, 0.2246], ["O", 0.2564, 0.0034, 0.9558], ["O", 0.8437, 0.7679, 0.414], ["O", 0.3842, 0.7677, 0.9662], ["O", 0.786, 0.6451, 0.7642], ["Y", 0.6588, 0.4626, 0.4659], ["Y", 0.9516, 0.6006, 0.42], ["O", 0.5134, 0.3838, 0.597], ["O", 0.9986, 0.4511, 0.5567], ["O", 0.4462, 0.9004, 0.2136], ["Si", 0.0753, 0.9362, 0.2498], ["O", 0.3435, 0.2617, 0.4724], ["O", 0.6361, 0.7385, 0.237], ["Y", 0.7397, 0.7458, 0.596], ["O", 0.8681, 0.0836, 0.5065], ["Y", 0.1876, 0.4269, 0.4949], ["Y", 0.1738, 0.6906, 0.2476], ["O", 0.5583, 0.6278, 0.0437], ["Y", 0.0018, 0.5884, 0.0241], ["O", 0.8645, 0.8708, 0.6633], ["O", 0.2938, 0.2469, 0.7462], ["O", 0.2808, 0.1596, 0.261], ["O", 0.2628, 0.7596, 0.7363], ["Y", 0.8802, 0.0544, 0.7162], ["O", 0.1284, 0.2769, 0.9438], ["O", 0.0113, 0.485, 0.8206], ["Y", 0.2294, 0.8224, 0.5518], ["O", 0.546, 0.1699, 0.5559], ["Y", 0.5683, 0.2693, 0.0236], ["O", 0.6974, 0.4172, 0.0669], ["O", 0.2166, 0.3726, 0.1404], ["O", 0.3591, 0.9622, 0.5006], ["O", 0.6272, 0.9622, 0.4341], ["O", 0.7418, 0.1757, 0.241], ["Y", 0.5217, 0.9836, 0.6001], ["Y", 0.6566, 0.2634, 0.7136], ["Y", 0.9599, 0.902, 0.491], ["Y", 0.3684, 0.117, 0.8584], ["O", 0.8531, 0.9875, 0.8897], ["Si", 0.2449, 0.3282, 0.0062], ["O", 0.0848, 0.0631, 0.3127], ["O", 0.0558, 0.7159, 0.5684], ["O", 0.2961, 0.4354, 0.9276], ["O", 0.9416, 0.9282, 0.2009], ["Y", 0.8968, 0.2983, 0.9326], ["Y", 0.3418, 0.0326, 0.1264], ["O", 0.8233, 0.6685, 0.0189], ["Y", 0.6985, 0.1317, 0.4182], ["O", 0.6928, 0.0776, 0.7143]]}, "structure_after_r2scan": {"lattice_angstrom": [[11.554, 0.145, -0.081], [0.145, 11.441, -0.101], [-0.081, -0.101, 11.36]], "sites_fractional": [["O", 0.5516, 0.789, 0.6098], ["O", 0.7596, 0.3073, 0.5464], ["Y", 0.2291, 0.0996, 0.4565], ["O", 0.1698, 0.9155, 0.1471], ["Y", 0.3946, 0.4159, 0.7568], ["Y", 0.201, 0.8276, 0.953], ["O", 0.5445, 0.3079, 0.3732], ["Y", 0.0889, 0.239, 0.1985], ["O", 0.7224, 0.9057, 0.0881], ["O", 0.7527, 0.3955, 0.8166], ["Y", 0.6026, 0.545, 0.2007], ["O", 0.9498, 0.1918, 0.089], ["Y", 0.1169, 0.6364, 0.7328], ["O", 0.4928, 0.5676, 0.8263], ["O", 0.3354, 0.7114, 0.4315], ["Y", 0.3686, 0.3291, 0.2574], ["Y", 0.8454, 0.7935, 0.8692], ["Y", 0.8638, 0.4805, 0.6925], ["O", 0.4728, 0.9733, 0.7828], ["Y", 0.8257, 0.0579, 0.1015], ["O", 0.7829, 0.5663, 0.5379], ["Y", 0.6442, 0.0076, 0.8931], ["Y", 0.1216, 0.3214, 0.7421], ["Si", 0.4793, 0.279, 0.4969], ["O", 0.3426, 0.4718, 0.3904], ["O", 0.5322, 0.5932, 0.3952], ["O", 0.3426, 0.2338, 0.0274], ["O", 0.2276, 0.4798, 0.6703], ["O", 0.4695, 0.4166, 0.1333], ["O", 0.1193, 0.557, 0.3754], ["Y", 0.6804, 0.5619, 0.915], ["O", 0.0347, 0.7404, 0.8824], ["O", 0.128, 0.9795, 0.5669], ["Y", 0.5548, 0.8216, 0.0807], ["O", 0.1065, 0.8481, 0.3516], ["O", 0.9445, 0.2346, 0.7354], ["O", 0.7613, 0.4854, 0.3091], ["O", 0.9774, 0.328, 0.3243], ["O", 0.1868, 0.6556, 0.0598], ["O", 0.515, 0.2748, 0.8382], ["Y", 0.5077, 0.8261, 0.3706], ["Y", 0.8246, 0.3439, 0.1931], ["Y", 0.4683, 0.7616, 0.7929], ["Si", 0.3935, 0.5979, 0.367], ["O", 0.9789, 0.6534, 0.2102], ["O", 0.9385, 0.4199, 0.0644], ["O", 0.6341, 0.8131, 0.8831], ["Y", 0.948, 0.2544, 0.5001], ["O", 0.5066, 0.0717, 0.0164], ["Y", 0.8217, 0.7728, 0.2051], ["Y", 0.3717, 0.5859, 0.0309], ["O", 0.7315, 0.1832, 0.9699], ["O", 0.1283, 0.2455, 0.5426], ["O", 0.3757, 0.628, 0.2276], ["O", 0.2562, 0.0059, 0.9483], ["O", 0.8543, 0.7552, 0.4123], ["O", 0.3848, 0.7744, 0.9735], ["O", 0.7796, 0.6451, 0.7598], ["Y", 0.6575, 0.4545, 0.4657], ["Y", 0.9331, 0.5691, 0.3963], ["O", 0.5151, 0.3808, 0.5956], ["O", 0.997, 0.4442, 0.5572], ["O", 0.4438, 0.9086, 0.2168], ["Si", 0.0752, 0.9443, 0.249], ["O", 0.345, 0.2618, 0.4694], ["O", 0.6352, 0.7409, 0.2438], ["Y", 0.7377, 0.7456, 0.5837], ["O", 0.874, 0.0729, 0.5105], ["Y", 0.1851, 0.4259, 0.491], ["Y", 0.1668, 0.6859, 0.2539], ["O", 0.5592, 0.6323, 0.0456], ["Y", 0.0031, 0.5866, 0.0211], ["O", 0.8636, 0.8631, 0.6646], ["O", 0.2937, 0.2488, 0.7443], ["O", 0.275, 0.1641, 0.2582], ["O", 0.2666, 0.7596, 0.7503], ["Y", 0.8789, 0.0484, 0.7157], ["O", 0.1258, 0.2818, 0.9406], ["O", 0.0125, 0.4871, 0.8188], ["Y", 0.2427, 0.8273, 0.5665], ["O", 0.5497, 0.1663, 0.5482], ["Y", 0.5651, 0.2725, 0.0224], ["O", 0.6898, 0.4199, 0.0681], ["O", 0.2104, 0.3806, 0.1399], ["O", 0.3697, 0.9612, 0.498], ["O", 0.6373, 0.9469, 0.443], ["O", 0.752, 0.1711, 0.2485], ["Y", 0.529, 0.9833, 0.6048], ["Y", 0.6567, 0.2639, 0.712], ["Y", 0.9741, 0.8831, 0.4986], ["Y", 0.3673, 0.1183, 0.8579], ["O", 0.8507, 0.9854, 0.8931], ["Si", 0.2404, 0.3347, 0.0048], ["O", 0.0799, 0.073, 0.3133], ["O", 0.0768, 0.7309, 0.5781], ["O", 0.2912, 0.4396, 0.9262], ["O", 0.9422, 0.927, 0.2022], ["Y", 0.9036, 0.2937, 0.9282], ["Y", 0.337, 0.0354, 0.1235], ["O", 0.8235, 0.6689, 0.0162], ["Y", 0.7066, 0.1187, 0.4224], ["O", 0.692, 0.076, 0.7149]]}, "run_times": ["r²SCAN and HSE06 on the channel's crystal in our DFT code (8 atoms): 8 s on 16 vCPUs (Intel Xeon).", "melt, quench and vibrations of the glass with PET-MAD, 6 runs (102 atoms): 940 to 2,115 s each on 4 vCPUs (AMD EPYC, Intel Xeon).", "r²SCAN relaxation of the glass in our DFT code, 6 runs (102 atoms): 167 to 469 s each on 16 vCPUs (AMD EPYC, Intel Xeon).", "levels of the glass in our DFT code, once with HSE06 and twice with dielectric-dependent PBE0, 6 runs (102 atoms): 212 to 444 s each on 16 vCPUs (AMD EPYC, Intel Xeon).", "melt and quench of the insulator on the channel with PET-MAD, 10 runs (277 atoms): 770 to 5,447 s each on 16 vCPUs (AMD EPYC, Intel Xeon).", "r²SCAN relaxation of the stack in our DFT code, 10 runs (373 atoms): 178 to 652 s each on 16 vCPUs (AMD EPYC, Intel Xeon)."]}